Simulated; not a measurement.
{"formula": "NaFeF3", "space_group": "Pnma", "property": "altermagnetism and spin splitting", "method": {"name": "r²SCAN+U (U = 2.5 eV on Fe)", "program": "dft", "known_error": "Its classing of a given order agreed with a second analysis for all 137 antiferromagnets in our tests, and r²SCAN overstated the largest splitting by 40% in the one metal that we set against photoemission (Yang et al., arXiv:2405.12575)."}, "notes": ["The remaining notes are on the crystal's structure and ground state.", "In our tests on five chlorides and bromides, the gap in r²SCAN with a U was up to 1.5 eV too narrow. We have tested no fluoride, whose gap may be several eV too narrow.", "r²SCAN+U can choose the wrong magnetic order, or give one to a crystal that really has none."], "values": {"is_altermagnet": true, "largest_spin_moment_within_a_sphere_μB": 3.44, "wave_type": "d", "mean_splitting_in_the_top_1_eV_of_filled_states_eV": 0.003, "mean_splitting_in_the_bottom_1_eV_of_empty_states_eV": 0.003, "largest_splitting_in_those_filled_states_eV": 0.016, "is_clearly_below_other_sorts_of_order": true, "best_other_order_less_best_altermagnet_meV_per_magnetic_atom": 3.7}, "measured": ["Measured: ordered moment 4.246 μB (for Fe, 2 K, neutron powder diffraction).", "Measured: ordered moment 4.242 μB (for Fe, powder neutron diffraction)."], "structure": {"cell": {"a": 5.639, "b": 7.923, "c": 5.427}, "sites": [["Na", "4c", 0.0581, 0.25, 0.4831], ["Fe", "4a", 0, 0, 0], ["F", "4c", 0.4443, 0.25, 0.6193], ["F", "8d", 0.2069, 0.5636, 0.6868]], "relaxed_in": "r²SCAN+U (U = 2.5 eV on Fe)", "starting_structure": "a calculated one from the Materials Project"}, "ground_state": {"method": "r²SCAN+U", "program": "dft", "energy_above_hull_meV_per_atom": 0, "magnetic_order": "antiferromagnetic"}, "notes_on_the_results": {"notes": ["In the calculated order, spins are opposed in all of the Fe–Fe pairs at 3.91 Å and in all at 3.96 Å. The real crystal's pattern can be another.", "It is an altermagnet, of d-wave type. No translation or inversion takes one spin's atoms to the other's, but a twofold screw rotation does. So the two spins' bands are split, with a sign that changes across two surfaces through Γ. Of the orders that were searched, the best that isn't an altermagnet lies 3.7 meV per Fe higher. That compares the best order of each sort on the structure and k-points of the search's rougher runs, and so leaves out what each gains by relaxing. An order that alternates from cell to cell is no altermagnet. For each of the 7 distinct ways to double the cell, the one that is most like this order was also run, with no atom moved from this order's own relaxed structure. The lowest of those, which alternates across the (010) planes, lies 3.7 meV per Fe higher. The energy that is given for the best other order counts the lowest of the doubled cells too.", "The splittings leave out spin–orbit coupling, and are between each band and the same band of the other spin at its k-point. A mean splitting is over a mesh of 1,009 k-points that is skewed to keep off the planes where symmetry allows no splitting. The largest splitting found in the top 1 eV of the filled states is 0.016 eV, between −0.05 and −0.04 eV from the valence top, at a point near k = (0.01, 0.32, 0.29). Bands are paired in order of energy, which understates a splitting where they cross. Here k is in the reciprocal axes of the conventional cell."]}, "run_times": {"this_property": ["r²SCAN+U single point with band energies, 2 runs (20 atoms, 150 k-points, bands at 252 k-points, spin-polarised): 30 to 37 s each on 16 vCPUs (AMD EPYC).", "r²SCAN+U single point, 8 runs (spin-polarised): from 16 s (20 atoms, 128 k-points) to 50 s (40 atoms, 4×4×4 k-mesh) on 16 vCPUs (AMD EPYC), summing to 5.0 min.", "Together these used 98 vCPU-minutes."]}}